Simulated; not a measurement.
{"film": "amorphous In–Zn oxide (In:Zn = 1:3)", "defect": "an added O₂ molecule", "series": "O₂ molecules in amorphous In–Zn oxide (In:Zn = 1:3), from site to site", "method": "Plane-wave PAW DFT in our DFT code, at the one k-point (¼, ¼, ¼) and at the film's own fixed lattice. r²SCAN found the structures, with the middle of a smooth cutoff at 330 eV in the searches and then at 540 eV. HSE06, DD-PBE0 and HISS are single points at those structures, at 510 eV. DD-PBE0 has 1/ε∞ = 0.252 of exact exchange, by the film's calculated ε∞, and HISS is a double range-separated hybrid. An even number of electrons was relaxed without spin, and then tested for a lower magnetic state in r²SCAN, but not in the hybrids. \"HSE06, relaxed\" is no single point, but has each structure converged again in HSE06. At each charge DFT relaxed starting structures about the site. Where a first round of those gave a form of the wanted sort, with an even number of electrons, a learned potential proposed more. The lowest form of that sort was taken, which needn't be the lowest in the cell. Where hops were searched, it then settled, step by step, into any lower minimum that it reaches with its charge kept, either over less than 0.2 eV or, if that minimum is no hop away, by a way no higher than its lowest hop. The film wasn't annealed about it. The two added O stay bonded: as a molecule at 0, a superoxide at −1 and a peroxide at −2. Unlike other even forms, the molecule was relaxed with spin, as a triplet, and has to keep at least 1.4 of its spin of 2 on its own atoms. Two separate added O may lie lower, and so may the charge −4, as two oxide ions. The first starts lay within about 3.5 Å of the chosen O, and were followed wherever they relaxed to. No dispersion correction was added, which would lower a molecule's energy in the film. Its turning and rattling are treated as harmonic vibrations, which is crude in a wide void. A hop moves the defect by over 1.5 Å, or changes which anions are bonded to each other. It keeps its charge all the way, and in r²SCAN has a barrier back of at least 0.15 eV. Ways on which the charge leaves for a band weren't aimed at, and don't count. A hop may only cross the void that it's in, and leaving that can take several times as much, so the lowest doesn't show how mobile it is. It starts beside its cell's widest void, so the barriers to leaving that are probably higher than those between narrower places. Only the triplet's moves to other voids were aimed at, and at most sites only to those in which the molecule has at least 1.6 of its spin. That shuts out narrow voids, and any where it shares its spin with the film's O. A way counts if it keeps 1.4 at every minimum, though it may have less at a saddle. Splitting, or bonding to the film's O as a singlet, may be easier. A hop's barrier is r²SCAN's highest saddle over the start, with no zero-point energy or correction for images. Where it has several, those within 0.1 eV of that one were tested too, and some lower ones, as where its prefactor is large. Its rate adds the waiting time over any of them that lengthens the wait by a quarter or more in some method. An untested one may still be the slowest. A rate is along that one way, and counts no time in any minimum but the start. A hop's end may fall further. A single hop may be undone, so these aren't the activation energies of diffusion. Climbing-image nudged elastic bands (NEBs) ran towards the likeliest neighbouring minima. A saddle was sought at each hump, and any that converged was relaxed down both sides, until saddles, or NEBs with no hump, joined the two ends, or a few rounds had run. The lowest hops found are given, with each sort of end in turn. Rates are from harmonic transition-state theory with quantum modes and no thermal expansion, times Skodje and Truhlar's tunnelling factor for a parabolic barrier. A prefactor is one saddle's rate divided by exp(−barrier/kT), so it includes the zero-point energy, which the barrier leaves out. Every method's rate has r²SCAN's prefactor, in which any other mode within 15 cm⁻¹ of zero counts as 15. The modes are the whole cell's, at the lower cutoff. Structures and charges are r²SCAN's. A way that was still unjoined after a few rounds of NEBs was dropped, unless those put it under every joined hop, in which case more were run. In, Ga and Zn count as bonded to O, F or N within 2.65, 2.35 and 2.5 Å, and to Cl within 0.35 more. Two anions are bonded within 2.1 Å, or 2.3 with Cl. A metal's count of O leaves out an added O₂. Its bond to O is broken or made if it passes that length by 0.15 Å on both sides.", "film's_making": "The film is modelled by 7 cubic, periodic and stoichiometric cells of 153 atoms, with no surface and no hydrogen of their own. A learned potential cooled each from a melt, at 30 K/ps from 1,900 to 700 K, at no pressure. Most compositions were cooled more slowly, but those like this one then tend to crystallise. 3 more of this film's cells were dropped for beginning to crystallise. r²SCAN relaxed the cells to zero pressure, though a cube keeps a shear stress of about 1 GPa, and aged them: it put a vacancy (neutral, and +2) or a proton at each O, or a hydride beside each metal atom, relaxed, undid that and relaxed again, and kept any form that was over 0.04 eV lower with no O–O or metal–metal bond. A wider search can still find lower ones. A sputtered or ALD film isn't made so, and its structure may differ.", "known_errors": "At 14 sites of seven such defects in two compositions, r²SCAN's search was repeated with about twice the starts and paths. Two, of F and Cl in an O's place, found lower starts and hadn't ended. Of the others' 14 lowest barriers, eight stayed within 0.05 eV, and six fell, by 3 to 23%, so a lower hop is often missed. Converged again in cells four times as large, in r²SCAN at the lower cutoff, 13 barriers moved by 0.06 eV (root mean square; 4% of their mean), and one of them by about 20%. Another, which moves 26 atoms, didn't converge there. At the same structures, 94 r²SCAN barriers, none of them O₂'s, differed in VASP by 0.05 eV (root mean square; 4% of their mean), and the oxide ion's by 9%. Against the RPA at the same structures, 131 barriers of F, Cl, N₂ and the oxide ion differed by 8% in r²SCAN, 4% in HSE06, 5% in DD-PBE0 and 14% in HISS (root mean squares, over their mean of 1.3 eV). These defects' prefactors weren't tested, and nor was the harmonic approximation.", "lab_check": "We know of no measured barrier or rate that is surely this defect's, so these values are unchecked.", "cell": {"atoms": "In18 Zn54 O81", "side_Å": 12.39, "film's_density_g/cm³": 6.03}, "site": "cell 3, site 72, an O that was chosen beside its cell's widest void", "charges": [{"charge": "0", "start": {"it_is": "a triplet O₂ molecule", "bonds": ["O–O at 1.240 Å"], "its_anions": [{"atom": "O", "its_metals_(and_how_many_O_each_has)": "Zn at 2.45 Å (4 O), In at 2.46 Å (5 O)", "Bader_charge_e": -0.21, "spin": 0.72}, {"atom": "O", "its_metals_(and_how_many_O_each_has)": "Zn at 2.34 Å (4 O)", "Bader_charge_e": -0.1, "spin": 0.85}]}, "other_charges'_lowest_forms,_with_electrons_at_the_conduction_edge": {"−1": {"away_Å": 2.9, "over_this_start,_with_that_move_but_no_barrier_eV": {"r²SCAN": -0.7, "HSE06": -1.11, "DD-PBE0": -1.44, "HISS": -1.69, "HSE06, relaxed": -1.06}}, "−2": {"away_Å": 3.2, "over_this_start,_with_that_move_but_no_barrier_eV": {"r²SCAN": -0.78, "HSE06": -1.41, "DD-PBE0": -2.04, "HISS": -2.36, "HSE06, relaxed": -1.36}}}, "search": "12 relaxations at neighbouring places, 9 NEBs and 10 saddles, some of which may be the same", "hops": [{"hop": "O₂ moves to another place", "its_move_Å": 2.41, "saddles_on_the_way": 2, "film's_change": {"furthest_move": "O by 2.58 Å", "move_over_0.5_Å": "4 O and 1 Zn", "bonds_broken": "1 Zn–O", "bonds_made": "3 Zn–O"}, "saddle": {"its_unstable_mode_moves_most": "O", "bonds": ["O–O at 1.246 Å"], "its_anions": [{"atom": "O", "its_metals_(and_how_many_O_each_has)": "Zn at 2.19 Å (4 O)", "Bader_charge_e": -0.16, "spin": 0.75}, {"atom": "O", "its_metals_(and_how_many_O_each_has)": "Zn at 2.09 Å (3 O)", "Bader_charge_e": -0.19, "spin": 0.74}], "moving_O's_metals": "Zn at 1.87 Å (4 O), Zn at 1.90 Å (3 O), In at 2.01 Å (5 O)", "atoms_within_3.5_Å_of_the_moving_O_xyz": "O 0.00 0.00 0.00; Zn 0.38 0.37 1.80; Zn 0.91 1.40 -0.91; In -1.16 -1.64 0.15; O -1.72 1.22 -1.53; O 0.04 -1.60 2.12; O -0.71 1.41 -2.23; O 2.64 0.70 -0.97; O -1.66 -1.61 -2.10; O 0.52 3.12 -0.33; Zn 2.82 -1.21 -0.88; O 2.02 1.54 1.99", "imaginary_wavenumber_cm⁻¹": 60}, "end": {"it_is": "a triplet O₂ molecule", "bonds": ["O–O at 1.252 Å"], "its_anions": [{"atom": "O", "its_metals_(and_how_many_O_each_has)": "Zn at 2.22 Å (4 O)", "Bader_charge_e": -0.12, "spin": 0.81}, {"atom": "O", "its_metals_(and_how_many_O_each_has)": "Zn at 2.21 Å (3 O), Zn at 2.33 Å (4 O)", "Bader_charge_e": -0.26, "spin": 0.66}]}, "end_over_the_start_eV": {"r²SCAN": 0.78, "HSE06": 0.89, "DD-PBE0": 0.89, "HISS": 0.93, "HSE06, relaxed": 0.87}, "barrier_eV": {"r²SCAN": 1.09, "HSE06": 1.07, "DD-PBE0": 1.07, "HISS": 1.01, "HSE06, relaxed": 1.12}, "barrier's_range_across_methods": {"eV": 0.12, "percent_of_their_mean": 11}, "zero-point_change_eV": 0.05, "rates": {"100 °C": {"prefactor_THz": 0.11, "log10_of_the_rate_per_second": {"r²SCAN": -3.7, "HSE06": -3.4, "DD-PBE0": -3.4, "HISS": -2.6, "HSE06, relaxed": -4.1}, "range_in_decades": 1.6}, "250 °C": {"prefactor_THz": 0.15, "log10_of_the_rate_per_second": {"r²SCAN": 0.6, "HSE06": 0.8, "DD-PBE0": 0.8, "HISS": 1.5, "HSE06, relaxed": 0.3}, "range_in_decades": 1.1}, "400 °C": {"prefactor_THz": 0.16, "log10_of_the_rate_per_second": {"r²SCAN": 3.0, "HSE06": 3.2, "DD-PBE0": 3.2, "HISS": 3.7, "HSE06, relaxed": 2.8}, "range_in_decades": 0.9}}}], "notes": ["In r²SCAN, HSE06, DD-PBE0, HISS and relaxed HSE06, another charge's lowest form lies under the top of every hop that was found, so it may sooner change its charge in a film that has free electrons. Doing so in place may take more."]}], "note_on_the_runs": "A run of rough relaxations has up to four, with the time of all and the steps of the longest.", "run_times": ["rough r²SCAN relaxations of a search, in our DFT code, 3 runs (155 atoms): 647 to 1,100 s each on 8 vCPUs (Intel Xeon).", "rough r²SCAN bands, with their saddles and descents, in our DFT code, 9 runs (155 atoms): 464 to 4,883 s each on 8 vCPUs (AMD EPYC, Intel Xeon).", "r²SCAN saddle search and single point, in our DFT code (155 atoms): 692 s on 16 vCPUs (Intel Xeon).", "single points in HSE06, DD-PBE0, HISS, with the search for lower states, in our DFT code, 2 runs (155 atoms): 198 to 266 s each on one H100.", "HSE06 saddle search and single point, in our DFT code (155 atoms): 121 s on one H100.", "r²SCAN relaxation and single point, in our DFT code (155 atoms): 546 s on 16 vCPUs (Intel Xeon).", "HSE06 relaxation and single point, in our DFT code (155 atoms): 83 s on one H100.", "the whole cell's rough r²SCAN force constants, by finite differences, in our DFT code, 2 runs (155 atoms): 287 to 289 s each on one H100."]}